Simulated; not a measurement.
{"formula": "Rb2Se", "space_group": "Fm-3m", "property": "Raman spectrum", "method": {"name": "harmonic modes at Γ, from force constants by displacements in r²SCAN+rVV10, and Born charges and Raman tensors by perturbation theory in r²SCAN, with Placzek's formula for a powder's areas at 532 nm and 300 K, off resonance", "program": "The DFT code, with our own scripts for the modes, their symmetries and their areas", "known_error": "In our tests on 40 insulators, half of 110 measured Raman lines were met within 1.4%, and nine in ten within 7%; the line of largest area was the one that is measured strongest in 8 of 10 crystals (whose spectra we took from memory), and no efficiency was set against a measured one."}, "notes": ["The remaining notes are on the crystal's structure and ground state.", "The gap in r²SCAN+rVV10 is typically 20 to 30% too narrow, by our tests."], "caution": "Some of these results are doubtful; see the notes after them.", "values": {"lines_allowed_by_symmetry": 1, "strongest_line_cm-1": 79, "strongest_line_percent_of_area": 100, "strongest_line_efficiency_1e-9_per_cm_per_sr": 23, "total_efficiency_1e-9_per_cm_per_sr": 23, "lines": [{"frequency_cm-1": 79, "symmetry": "T2g", "area_percent_of_strongest": 100, "kinetic_energy_and_motion": "Rb 100%"}], "optical_modes_by_where_symmetry_allows_them": {"Raman": "T2g", "infrared": "T1u"}, "mean_electronic_permittivity": 3.11}, "structure": {"cell": {"a": 7.98}, "sites": [["Rb", "8c", 0.25, 0.25, 0.25], ["Se", "4a", 0, 0, 0]], "relaxed_in": "r²SCAN+rVV10", "starting_structure": "a measured one from the Crystallography Open Database"}, "ground_state": {"method": "r²SCAN+rVV10", "program": "dft", "energy_above_hull_meV_per_atom": 0, "magnetic_order": "none"}, "notes_on_the_results": {"notes": ["With a least direct gap of only 2.46 eV in r²SCAN+rVV10, the Raman strengths are rough, and in our test a gap of 1.2 eV gave ZnO the wrong strongest line. They grow fast as a gap narrows, so any error in the gap shows in them, and a laser of 2.33 eV that is near the real gap, or above it, gives other strengths, by resonance.", "A separate calculation of its harmonic spectrum, by frozen waves, found no imaginary mode at its own wavevectors."]}, "run_times": {"this_property": ["r²SCAN+rVV10 finite-difference Γ-point phonons with their ground state (3 atoms, 5×5×5 k-mesh): 27 s on 4 vCPUs (Intel Xeon).", "r²SCAN DFPT permittivity and Born charges with their ground state (3 atoms, 5×5×5 k-mesh, further k-points of its own for the field's response): 13 s on 4 vCPUs (AMD EPYC).", "r²SCAN DFPT Raman tensors and χ⁽²⁾ with their ground state (3 atoms, 4×4×4 k-mesh, further k-points of its own for the field's response): 8 s on 16 vCPUs (Intel Xeon).", "Together these used 4.8 vCPU-minutes."]}}